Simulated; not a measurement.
{"formula": "Ce3PuN6", "space_group": "P-1", "property": "magnetic ordering temperature, exchange couplings and magnons", "method": {"name": "r²SCAN fit to collinear orders' energies, with a classical Monte Carlo", "program": "The DFT code and UppASD 6.0.2", "known_error": "Our tests had too few crystals with such spins to give its error."}, "notes": ["These values belong to the calculated collinear order, which may well not be the real one, and another order would have others.", "The couplings are from the energies of collinear orders, with the relaxed crystal held. 19 runs were made, in cells of up to 40 atoms. The k-meshes have 27 to 54 points.", "The Curie–Weiss temperature is much rougher than an ordering temperature, and can have the wrong sign where couplings compete.", "With the same couplings, quantum spins S would have mean-field and Curie–Weiss temperatures (S + 1)/S times as large as these classical ones.", "An element's sites are numbered as they come in the structure.", "The remaining notes are on the crystal's structure and ground state.", "A partly filled 5f shell has several states in r²SCAN, and a calculation can end in one that is up to 0.1 eV per atom above the lowest, with another gap and another ranking of the magnetic orders. An order of the 5f electrons can distort a crystal far more here than it really does: in our tests it strained a cubic one by 3.5%.", "r²SCAN puts the filled 5f levels of plutonium too high and the empty ones too low, so the real gap may be much wider than r²SCAN's.", "With spin–orbit coupling a gap in r²SCAN is usually too narrow, so it needn't be nearer the real one than the gap without.", "r²SCAN can choose the wrong magnetic order, or give one to a crystal that really has none."], "caution": "The crystal's structure or ground state is in some doubt; see the notes after the results.", "values": {"curie_temperature_K": null}, "structure": {"cell": {"a": 6.756, "b": 6.86, "c": 6.897, "alpha": 91.42, "beta": 90.96, "gamma": 92.17}, "sites": [["Ce", "2i", 0.0555, 0.756, 0.5617], ["Ce", "2i", 0.2489, 0.4451, 0.9489], ["Ce", "2i", 0.441, 0.9442, 0.2532], ["Pu", "1a", 0, 0, 0], ["Pu", "1h", 0.5, 0.5, 0.5], ["N", "2i", 0.0303, 0.6908, 0.8967], ["N", "2i", 0.0933, 0.9652, 0.3066], ["N", "2i", 0.2146, 0.4454, 0.5732], ["N", "2i", 0.2886, 0.0851, 0.9666], ["N", "2i", 0.412, 0.8087, 0.5562], ["N", "2i", 0.4451, 0.5905, 0.1906]], "relaxed_in": "r²SCAN", "starting_structure": "a calculated one from the Alexandria database"}, "ground_state": {"method": "r²SCAN", "program": "dft", "energy_above_hull_meV_per_atom": 37, "magnetic_order": "ferromagnetic", "kind_of_order_is_decided_in_this_method": false}, "notes_on_the_results": {"notes": ["Because of the f moments of Pu, none of the figures below is given as a value.", "They are fitted to E = −Σ J e·e over pairs of unit vectors, so a positive J favours parallel spins. There are 10 couplings, out to 6.9 Å, which take in those of longer bonds. The fit misses the energies by 0.00 meV per spin, where those energies span 1.1 meV per spin. The spins are Pu1 2.0 and Pu2 2.0 μB, by the orders' net moments. Spin–orbit coupling is left out, and the functional describes the f moments of Pu badly, so what follows may be far from the truth. One of the orders lies 0.34 meV per spin below the calculated order.", "The chief couplings in meV, each with the first atom's number of such neighbours: Pu1–Pu2 +0.21 (2 at 5.76 Å), −0.12 (2 at 5.93 Å), −0.16 (2 at 5.98 Å), +0.07 (2 at 6.01 Å); Pu1–Pu1 +0.02 (2 at 6.76 Å), −0.07 (2 at 6.86 Å), −0.03 (2 at 6.90 Å); Pu2–Pu2 −0.09 (2 at 6.76 Å), +0.12 (2 at 6.86 Å), +0.32 (2 at 6.90 Å).", "All of one atom's couplings add up to: Pu1 −0.14, Pu2 +0.71 meV.", "Cooled in UppASD, the model ends in a spiral or canted state, 0.35 meV per spin below this order. That gain is 70.8% of the cooled state's energy. In that state the Pu1–Pu2 pairs at 5.98 Å that are parallel in this order have a mean cosine of −0.93, and the Pu2–Pu2 pairs at 6.90 Å that are parallel in this order have a mean cosine of −0.48.", "In a classical Monte Carlo (UppASD) the cooled state orders at 2.1 K, against 4.1 K in mean field. That state isn't the collinear order that was calculated. The Curie–Weiss temperature is +1.1 K for these classical spins.", "The remaining notes are on the crystal's structure and ground state.", "The crystal's relaxation began in space group R-3 with 20 atoms in the primitive cell, and didn't keep that symmetry.", "The ground state's moments on plutonium are the spins alone, without the orbital moments that spin–orbit coupling brings. The real moments on plutonium, and their order, may be quite different, or they may vanish.", "The magnetic order is undecided, since the lowest states are too close to rank with confidence.", "The gap depends on the order: in r²SCAN and on the same k-points, another state, with opposed spins and no net moment, has a gap that is 0.13 eV wider."]}, "run_times": {"this_property": ["r²SCAN single point, 19 runs (spin-polarised): from 2.4 min (20 atoms, 54 k-points) to 12 min (40 atoms, 36 k-points) on 16 vCPUs (Intel Xeon), summing to 1.9 h.", "UppASD, classical Heisenberg Monte Carlo temperature scan with the model's ground state (2 spins and 14 couplings per cell, supercells of some thousands of spins): 52 s on 16 vCPUs (AMD EPYC).", "Together these used 30 vCPU-hours."]}}